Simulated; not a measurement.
{"series": "Films of NbB2 (space group P6/mmm) with diffuse faces", "what_changes": "the face and the current's direction", "about": "These values are gathered from the members' own records, and the series may have further members that aren't given here. A pair of members is compared in the methods that have both. The methods disagree on it if two put it in opposite orders, each by more than any stated margin, and it's otherwise too close to tell if one is within that margin. Signs are counted likewise. A percentage is null where the mean size is within the margin. Agreement between methods doesn't show that they're right.", "quantities": [{"quantity": "the resistivity at 10 nm and 295 K, in µΩ cm", "methods_and_checks": ["Plane-wave PAW DFT, on perfect crystals, each at its functional's own 0 K lattice. Each film or square line is a flawless single crystal at 295 K, with the bulk's bands, and with walls that are assumed to scatter every electron diffusely. Grain boundaries, liners, surface states and confinement are left out, so the narrowest widths only show that model's limit. It's solved in the relaxation-time approximation, in which each state takes the transport time of the nearest patch of the Fermi surface in the bulk's full Boltzmann solution for scattering by phonons. A mean is over 192 evenly spread orientations, as for long grains in series. This model passed its lab check on elemental metals' films. With diffuse faces the main method differed from 16 measured rises in resistivity of thin single-crystal films, of 6 elemental metals and nearly all from one laboratory, by 39% on average (12 too low), where our limit for passing is 50%, and gave about half of the one magnet's. It differed from 12 less certain values by a factor of 1.5 on average. An earlier study of this model missed a stricter limit on more films. Lines are unchecked. No compound has a firm check. The indices count a conventional cell whose a, b and c are 3.10, 3.10 and 3.32 Å."], "members": [{"member": "(0001), with the current along [11-20]", "r²SCAN": 12.9, "PBEsol": 11.5, "RPBE": 13.0, "r²SCAN with spin–orbit coupling": 13.0}, {"member": "(0001), with the current at right angles to [11-20]", "r²SCAN": 12.9, "PBEsol": 11.5, "RPBE": 13.0, "r²SCAN with spin–orbit coupling": 13.0}, {"member": "(10-10), with the current along [-12-10]", "r²SCAN": 12.7, "PBEsol": 11.3, "RPBE": 12.8, "r²SCAN with spin–orbit coupling": 12.8}, {"member": "(10-10), with the current at right angles to [-12-10]", "r²SCAN": 12.5, "PBEsol": 11.0, "RPBE": 12.7, "r²SCAN with spin–orbit coupling": 12.5}, {"member": "(11-20), with the current along [0001]", "r²SCAN": 12.5, "PBEsol": 11.1, "RPBE": 12.7, "r²SCAN with spin–orbit coupling": 12.5}, {"member": "(11-20), with the current at right angles to [0001]", "r²SCAN": 13.0, "PBEsol": 11.6, "RPBE": 13.1, "r²SCAN with spin–orbit coupling": 13.1}, {"member": "(10-11), with the current along [-12-10]", "r²SCAN": 12.9, "PBEsol": 11.6, "RPBE": 13.0, "r²SCAN with spin–orbit coupling": 13.1}, {"member": "(10-11), with the current at right angles to [-12-10]", "r²SCAN": 12.4, "PBEsol": 10.9, "RPBE": 12.5, "r²SCAN with spin–orbit coupling": 12.4}], "agreement": {"margin": 0.1, "all methods": {"on_each_member's_sign": {"agree": 8, "disagree": 0}, "on_each_pair's_order": {"agree": 17, "disagree": 0, "too_close_to_tell": 11}}, "PBEsol against r²SCAN": {"on_each_member's_sign": {"agree": 8, "disagree": 0}, "on_each_pair's_order": {"agree": 19, "disagree": 0, "too_close_to_tell": 9}, "mean_difference": -1.41, "mean_absolute_difference_as_percent_of_the_mean_size": 11.1, "mean_absolute_difference_in_changes_between_members_as_percent_of_their_mean_size": 25.0}, "RPBE against r²SCAN": {"on_each_member's_sign": {"agree": 8, "disagree": 0}, "on_each_pair's_order": {"agree": 17, "disagree": 0, "too_close_to_tell": 11}, "mean_difference": 0.125, "mean_absolute_difference_as_percent_of_the_mean_size": 1.0, "mean_absolute_difference_in_changes_between_members_as_percent_of_their_mean_size": 15.8}, "r²SCAN with spin–orbit coupling against r²SCAN": {"on_each_member's_sign": {"agree": 8, "disagree": 0}, "on_each_pair's_order": {"agree": 19, "disagree": 0, "too_close_to_tell": 9}, "mean_difference": 0.075, "mean_absolute_difference_as_percent_of_the_mean_size": 0.6, "mean_absolute_difference_in_changes_between_members_as_percent_of_their_mean_size": 28.9}}}]}